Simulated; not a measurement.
{"formula": "HfZr3O8", "space_group": "P1", "property": "point defect", "of": {"defect": "Cl on O's site", "site": ["O", "1a", 0.3392, 0.361, 0.4006]}, "method": {"name": "HSE06 supercell at one k-point, with the atoms relaxed from where r²SCAN left them after a search in PBEsol, and corrected for its size, with r²SCAN's changes of energy in a larger supercell of 192 atoms", "program": "VASP 6.6.1, with our DFT code for the band gap and the permittivities, and pydefect 0.10.1 for the correction", "known_error": "Twenty donors' levels were 0.13 eV from measured ones on average, but the eight deeper than 0.1 eV were 0.3 off and the worst 1.2; those tests had no larger supercell and no relaxation in the hybrid."}, "notes": ["A charge more negative than −1 would be unusual for this defect, and isn't counted. Its last electrons may be trapped on the host's atoms beside it.", "Only the nearest neighbours are listed, so longer bonds may be left out. An element's sites are numbered in the order in which the structure lists them.", "The remaining notes are on the crystal's structure and ground state.", "The gap in r²SCAN is typically 20 to 30% too narrow, by our tests."], "caution": "Some of these results are doubtful; see the notes after them.", "structure": {"cell": {"a": 5.062, "b": 5.088, "c": 5.276, "alpha": 89.92, "beta": 89.98, "gamma": 89.85}, "sites": [["Hf", "1a", 0, 0, 0], ["Zr", "1a", 0.0015, 0.4996, 0.5627], ["Zr", "1a", 0.534, 0.9992, 0.501], ["Zr", "1a", 0.5339, 0.4999, 0.0624], ["O", "1a", 0.1996, 0.8585, 0.6688], ["O", "1a", 0.2, 0.3551, 0.8999], ["O", "1a", 0.3337, 0.8597, 0.1672], ["O", "1a", 0.3392, 0.361, 0.4006], ["O", "1a", 0.732, 0.7508, 0.8025], ["O", "1a", 0.7329, 0.2495, 0.7626], ["O", "1a", 0.8059, 0.7519, 0.3005], ["O", "1a", 0.807, 0.2502, 0.261]], "relaxed_in": "r²SCAN", "starting_structure": "an ordered model of a disordered alloy, made by putting other elements into a structure from the Materials Project or the Crystallography Open Database and relaxing it with the learned potential PET-OMat"}, "values": {"host_band_gap_eV": 5.56, "stable_charges": null, "transition_levels": [{"charges": "+1/0", "above_valence_band_eV": 5.0, "below_conduction_band_eV": 0.56}]}, "ground_state": {"method": "r²SCAN", "program": "our DFT code", "energy_above_hull_meV_per_atom": 18, "magnetic_order": "none"}, "notes_on_the_results": {"notes": ["Charges from +1 to −3 were calculated, in a supercell of 96 atoms whose images lie 10.6 Å apart. There, at one mean-value k-point, away from Γ, VASP relaxed 67 defect structures with PBEsol, and then, with r²SCAN, the best at each charge that the defect held. A relaxation stops, often at its first step in the second functional, once it is predicted to gain under 4 meV more in the first or 8 meV in the second, and that gain is counted. One that runs out of steps may have up to 50 meV left. The size correction (after Kumagai and Oba) uses a static permittivity of 21 to 27 by axis. Each of three sites of O had its own search through the charges. The numbers here are for the site O4, on which the defect costs least in r²SCAN, to within 0.05 eV, at a charge of 0. Of the eight sites that O has, only three were calculated.", "VASP then relaxed the perfect cell and six of the defect's structures in HSE06, on the same lattice. The perfect cell's atoms moved by up to 0.02 Å, which gained 0.04 eV, and the defect's structures were given the same moves beforehand. The valence-band top is the perfect cell's highest level, moved by r²SCAN's step from its k-point to the true top. The gap of 5.56 eV is HSE06's by our DFT code on r²SCAN's structure, plus the 0.02 eV by which relaxing widened it at the cell's k-point. These values leave out spin–orbit coupling, which hardly changes the ground state's gap.", "The study in r²SCAN has these doubts. At a charge of −2, but for the move of the conduction-band bottom to HSE06's, electrons are bound hardly more deeply than in the perfect crystal, if at all, and may lie on the host. So that charge isn't counted. The closed shell at a charge of −1 came out unstable beside a stable open one, from whose structure it wasn't started. So a lower form or spin of it may have been missed, and its energy and levels aren't settled. By this method an electron also traps itself in the perfect crystal, by 0.32 eV, so no more than the rest of its depth binds it to the defect. Whether a charge more negative than −1 is stable isn't known, since that turns on an energy that this method can't give. The hybrid started only from its structures, so a level beside a charge of −1 and −2 isn't settled here either.", "With r²SCAN, VASP also relaxed the states that are stable or nearly so in a larger supercell, of 192 atoms whose images lie 14.3 Å apart, and corrected them likewise. That changed their energies by +0.03 eV at +1, 0.00 eV at 0, −0.07 eV at −1, +0.13 eV at −2 and +0.28 eV at −3. HSE06 wasn't run in that cell, and its energies at those charges are given the same changes. A still larger cell might move a level by up to as much again, either way.", "As the Fermi level rises through the gap, the defect's charge seems to go from +1 to 0, then −2, then −3. (+1/0) lies 5.00 eV above the valence-band top and 0.56 eV below the conduction-band bottom. (0/−2) isn't settled, and came out 5.14 eV above the valence-band top and 0.42 eV below the conduction-band bottom. It takes more than one electron at once (negative U), and there the charge −1 lies 0.40 eV higher. (−2/−3) isn't settled, and came out 5.31 eV above the valence-band top and 0.24 eV below the conduction-band bottom.", "Counting from the valence-band top, the study from r²SCAN's energies, in HSE06's gap of 5.54 eV on r²SCAN's structure, has (+1/0) at 4.76 eV; (0/−2) unsettled at 5.11 eV; (−2/−3) at 5.23 eV. That study's energy at a charge of 0 isn't plain r²SCAN's, whose self-interaction tends to spread a carrier. The trapped electron's energy is taken from its orbital, as calculated in the same structure without that carrier. Not all of that study's levels are settled.", "At a charge of +1, it has 3 Zr at 2.39 to 2.51 Å and 6 O at 2.56 to 2.90 Å, where O had 3 Zr at 2.04 to 2.16 Å and 6 O at 2.54 to 2.99 Å, and lies 0.3 Å off the site. At a charge of 0, with one unpaired electron and 60% of the atoms' spin on one Zr, it has 3 Zr at 2.38 to 2.50 Å and 6 O at 2.59 to 2.88 Å, where O had 3 Zr at 2.04 to 2.16 Å and 6 O at 2.54 to 2.99 Å, and lies 0.3 Å off the site. At a charge of −2, with one unpaired electron and 67% of the atoms' spin on two Zr, it has 3 Zr at 2.42 to 2.54 Å and 6 O at 2.62 to 2.87 Å, where O had 3 Zr at 2.04 to 2.16 Å and 6 O at 2.54 to 2.99 Å. At a charge of −3, it has 3 Zr at 2.43 to 2.58 Å and 6 O at 2.62 to 2.90 Å, where O had 3 Zr at 2.04 to 2.16 Å and 6 O at 2.54 to 2.99 Å, and lies 0.3 Å off the site.", "At a charge of −1 it can rearrange, but the best such structure that was found misses being stable by 0.40 eV where it comes nearest: it has 3 Zr at 2.38 to 2.52 Å, 5 O at 2.50 to 2.87 Å and 1 Hf at 2.58 Å, where O had 3 Zr at 2.04 to 2.16 Å and 2 O at 2.54 to 2.73 Å, and lies 0.8 Å off the site.", "The defect's own relaxation in HSE06 gained 0.01 eV at +1, 0.02 eV at 0, 0.03 eV at −1, 0.02 eV at −2 and 0.03 eV at −3. With self-interaction taken out, the study in r²SCAN traps an electron 0.78 eV from the conduction-band bottom, at a charge of 0. Methods can differ by half an eV or more on such a carrier, even on one structure.", "The following capture's numbers are only for information, and aren't settled, since one of its two states isn't counted as stable. At a charge of −2 the defect can capture a hole from the valence-band top, which frees 4.74 eV. The atoms then move, by 11.6 amu^½ Å in mass-weighted distance, and give 0.28 eV to phonons, so the emission peaks at 4.46 eV. Of that relaxation, 0.22 eV is the correction for the cell's size, mostly for the ions' polarisation beyond it. The motion and its forces are only those within the cell. They relax too little within the cell for the phonons' energy to be told from noise, but by a classical estimate the band is 0.28 eV wide at half its height at 300 K. As it came, that energy is 226 meV, for a Huang–Rhys factor of 1.2, which is only for information. The two states' parabolas cross 18.0 eV up, which is the classical barrier to capture without light. Any error in HSE06's gap passes into these energies. This capture is at the level (−1/−2), 4.74 eV above the valence-band top and 0.82 eV below the conduction-band bottom. That isn't among the levels above, since the state at a charge of −1 misses being stable by 0.40 eV where it comes nearest. In that state, it has 3 Zr at 2.38 to 2.52 Å, 5 O at 2.50 to 2.87 Å and 1 Hf at 2.58 Å, where O had 3 Zr at 2.04 to 2.16 Å and 2 O at 2.54 to 2.73 Å, and lies 0.8 Å off the site.", "That near the conduction-band bottom, and at so high a charge, (−2/−3) may not lie in the gap at all, given the error of the correction for the cell's size.", "The levels on the other sites are only for information, and are from r²SCAN's energies in the first supercell, counted from HSE06's valence-band top. On O7 it costs 0.73 eV more in mid-gap, and has (+1/0) at 4.59 eV; (0/−1) unsettled at 4.88 eV. On O6 it costs 0.81 eV more in mid-gap, and has (+1/0) at 4.61 eV; (0/−1) unsettled at 4.80 eV; (−1/−3) at 5.33 eV.", "HSE06 often makes so wide a gap too narrow, by a few tenths of an eV or, in the widest, by over 2 eV, so levels may lie further from one edge or both than is given, and one just inside the true gap may be missed."]}, "run_times": {"this_property": ["Our DFT code, r²SCAN single point (12 atoms, 72 k-points): 7 s on 4 vCPUs (AMD EPYC 9R45).", "Our DFT code, HSE06 single point with band energies (12 atoms, 36 k-points, bands at 8 k-points): 76 s on 16 vCPUs (AMD EPYC).", "Our DFT code, r²SCAN single point with band energies (12 atoms, 128 k-points, bands at 4 k-points): 14 s on 4 vCPUs (Intel Xeon 6975P-C).", "Our DFT code, r²SCAN DFPT Γ-point phonons, permittivity and Born charges with their ground state (12 atoms, 72 k-points, further k-points of its own for the field's response): 3.4 min on 4 vCPUs (Intel Xeon Platinum 8259CL).", "pydefect, finite-size charge corrections, 95 runs: 2 to 5 s each on 4 vCPUs, summing to 4.1 min.", "Its runs, timed or not, include those on the perfect crystal, and the semilocal search for the defect's structures."]}}